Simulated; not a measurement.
{"formula": "SmVO4", "space_group": "I4_1/a", "property": "phonon spectrum", "method": {"name": "harmonic phonons by finite displacements in r²SCAN", "program": "Our DFT code for the forces and phonopy 4.13 for the interpolation, with our own scripts for the force constants and sums", "known_error": "In our tests of r²SCAN on insulators without moments, the highest optical frequency at Γ, without any longitudinal shift, was typically 1.3% from the measured one (91 crystals) and the entropy at 298 K 1.2% (62), with nine in ten within about 6 and 4%, but one soft polar mode was 30% too low."}, "notes": ["The force constants are from frozen waves at 4 distinct wavevectors, on a superlattice that is at least 10 Å across.", "The LO–TO splitting is from Born charges and ε∞ found by perturbation theory in our DFT code with r²SCAN.", "The optical frequencies at Γ are without the shift of the longitudinal modes.", "The sums over the modes are given whether or not the crystal survives to each temperature, and leave out anharmonicity and thermal expansion.", "The sums also lack the part of the 4f electrons that are held in the core.", "An instability between the calculated wavevectors could be missed, as could a weak one to a uniform strain.", "The Debye temperature is that of a Debye spectrum with the same mean frequency, and can lie far from the usual one, which rests on the sound waves.", "The dispersion's lines are in the reciprocal axes of the conventional cell, and run from Γ up to the wave that doubles the primitive cell. A point with * is interpolated, which is least sure for the lowest branches, and can make a real mode imaginary. At ζ = 0 the longitudinal modes have their shift for that direction.", "Wavevectors q are in the reciprocal axes of the conventional cell.", "Our tests of these vibrations against measurement had no crystal with a partly filled 4f shell in the core.", "The remaining notes are on the crystal's structure and ground state.", "A real form can lie above another if it is made at high pressure or temperature. DFT can also misrank two forms, as r²SCAN puts rutile above anatase, and hcp Co above bcc.", "Sm is calculated as trivalent, with its 4f electrons held in the core, so their moment and levels are left out. Its PAW file is pslibrary's, regenerated with an added f projector that was set by agreement with VASP.", "Sm's empty 4f level may really lie below the conduction band, and narrow the gap.", "The gap in r²SCAN is usually too narrow, unless a real 4f level lies inside it."], "values": {"has_imaginary_modes": false, "highest_frequency_cm-1": 920, "optical_frequencies_at_gamma_cm-1": [116, 116, 143, 151, 151, 184, 184, 188, 188, 221, 221, 235, 285, 302, 307, 307, 352, 365, 365, 372, 410, 428, 428, 464, 483, 746, 756, 756, 757, 757, 816, 837, 852], "highest_longitudinal_frequency_at_gamma_cm-1": 920, "frequencies_at_zone_boundary_cm-1": {"q = (0, 0, 1)": [77, 77, 92, 92, 145, 145, 152, 152, 172, 172, 179, 179, 227, 227, 254, 254, 282, 282, 363, 363, 378, 378, 399, 399, 433, 433, 460, 460, 741, 741, 772, 772, 837, 837, 862, 862], "q = (1/2, 0, 1/2)": [89, 102, 107, 115, 130, 155, 161, 165, 179, 182, 201, 211, 222, 234, 248, 274, 274, 305, 320, 348, 377, 378, 385, 394, 426, 444, 445, 466, 737, 740, 769, 770, 809, 845, 847, 910], "q = (1/2, 1/2, 0)": [90, 90, 102, 102, 135, 135, 165, 165, 205, 205, 208, 208, 218, 218, 253, 253, 287, 287, 324, 324, 372, 372, 415, 415, 417, 417, 460, 460, 752, 752, 777, 777, 835, 835, 852, 852]}, "dispersion_cm-1": {"(ζ, 0, 0)": {"ζ = 0": [0, 0, 0, 116, 116, 143, 151, 180, 184, 184, 188, 188, 221, 235, 272, 285, 302, 307, 307, 352, 365, 372, 387, 410, 428, 428, 464, 483, 746, 756, 757, 757, 816, 837, 852, 920], "ζ = 1/2*": [89, 92, 118, 119, 124, 151, 164, 169, 175, 177, 209, 217, 221, 224, 249, 274, 275, 296, 338, 340, 367, 386, 386, 401, 425, 437, 446, 463, 733, 742, 768, 779, 804, 844, 849, 910], "ζ = 1": [77, 77, 92, 92, 145, 145, 152, 152, 172, 172, 179, 179, 227, 227, 254, 254, 282, 282, 363, 363, 378, 378, 399, 399, 433, 433, 460, 460, 741, 741, 772, 772, 837, 837, 862, 862]}, "(ζ, ζ, 0)": {"ζ = 0": [0, 0, 0, 116, 116, 143, 151, 180, 184, 184, 188, 188, 221, 235, 272, 285, 302, 307, 307, 352, 365, 372, 387, 410, 428, 428, 464, 483, 746, 756, 757, 757, 816, 837, 852, 920], "ζ = 1/4*": [61, 74, 111, 119, 123, 135, 163, 175, 182, 190, 198, 207, 234, 248, 254, 259, 278, 301, 316, 339, 359, 380, 396, 405, 419, 434, 440, 480, 752, 759, 765, 777, 792, 846, 847, 903], "ζ = 1/2": [90, 90, 102, 102, 135, 135, 165, 165, 205, 205, 208, 208, 218, 218, 253, 253, 287, 287, 324, 324, 372, 372, 415, 415, 417, 417, 460, 460, 752, 752, 777, 777, 835, 835, 852, 852]}, "(0, 0, ζ)": {"ζ = 0": [0, 0, 0, 116, 116, 143, 151, 151, 184, 188, 188, 218, 221, 221, 235, 302, 307, 307, 321, 352, 365, 365, 372, 410, 428, 428, 478, 483, 756, 756, 757, 757, 816, 837, 852, 883], "ζ = 1/2*": [48, 48, 84, 108, 108, 152, 154, 154, 176, 176, 181, 198, 227, 227, 242, 284, 293, 293, 336, 370, 373, 373, 378, 405, 430, 430, 470, 473, 745, 745, 768, 768, 822, 845, 848, 877], "ζ = 1": [77, 77, 92, 92, 145, 145, 152, 152, 172, 172, 179, 179, 227, 227, 254, 254, 282, 282, 363, 363, 378, 378, 399, 399, 433, 433, 460, 460, 741, 741, 772, 772, 837, 837, 862, 862]}}, "density_of_states": {"bin_width_cm-1": 50, "percent_of_modes": [0, 5, 10, 14, 10, 9, 6, 9, 10, 3, 0, 0, 0, 0, 4, 8, 6, 3, 1]}, "mean_frequency_cm-1": 381, "mean_frequency_by_element_cm-1": {"Sm": 134, "V": 410, "O": 436}, "debye_temperature_of_the_mean_frequency_K": 731, "widest_gap_cm-1": 248, "branch_groups": [{"branches": 28, "range_cm-1": [0, 483], "kinetic_energy_percent": {"O": 64, "Sm": 21, "V": 14}}, {"branches": 8, "range_cm-1": [731, 920], "kinetic_energy_percent": {"O": 75, "V": 25}}], "zero_point_energy_meV_per_atom": 70.9, "vibrational_free_energy_meV_per_atom": {"50 K": 71, "100 K": 69, "200 K": 60, "298 K": 44, "600 K": -42, "1000 K": -210}, "vibrational_entropy_J_per_K_mol_atoms": {"50 K": 1.1, "100 K": 4.8, "200 K": 12.7, "298 K": 19.4, "600 K": 34.0, "1000 K": 46.1}, "isochoric_heat_capacity_J_per_K_mol_atoms": {"50 K": 2.8, "100 K": 8.1, "200 K": 14.9, "298 K": 18.5, "600 K": 22.8, "1000 K": 24.1}, "isochoric_specific_heat_at_298_K_J_per_g_K": 0.419, "mean_on_site_force_constant_N_per_m": {"Sm": 195, "V": 737, "O": 231}, "rms_displacement_along_one_axis_at_298_K_Å": {"Sm": 0.067, "V": 0.064, "O": 0.085}, "rms_displacement_along_one_axis_at_0_K_Å": {"Sm": 0.031, "V": 0.037, "O": 0.058}, "rms_displacement_by_axis_at_298_K_Å": {"Sm": {"c": 0.063, "perpendicular to c": 0.069}, "V": {"c": 0.07, "perpendicular to c": 0.06}, "O": {"c": 0.085, "perpendicular to c": 0.085}}}, "measured": ["Measured on SmVO4 (I41/amd): highest zone-centre phonon 873 cm⁻¹ (powder, Raman scattering)."], "structure": {"origin_choice": 2, "cell": {"a": 5.095, "c": 11.484}, "sites": [["Sm", "4a", 0, 0.25, 0.125], ["V", "4b", 0, 0.25, 0.625], ["O", "16f", 0.138, 0.0009, 0.2957]], "relaxed_in": "r²SCAN", "starting_structure": "a calculated one from the Materials Project"}, "ground_state": {"method": "r²SCAN", "program": "our DFT code", "energy_above_hull_meV_per_atom": 21, "magnetic_order_without_4f_moments": "none"}, "notes_on_the_results": {"notes": ["The zone's boundary is listed only where a wave doubles the cell. The softest mode there has 71% of its kinetic energy on Sm, 16% on O and 13% on V, and moves the atoms mostly perpendicular to c. Sm moves furthest.", "The remaining notes are on the crystal's structure and ground state.", "The crystal lies 21 meV per atom above another structure of this formula, a measured one (COD 1527826) in space group I4_1/amd."]}, "run_times": {"this_property": ["Our DFT code, r²SCAN single point, 11 runs (12 atoms, 128 k-points): 9 to 28 s each on 4 vCPUs (AMD EPYC), summing to 4.1 min.", "Our DFT code, r²SCAN single point, 32 runs (24 atoms, 64 k-points): 11 to 23 s each on 16 vCPUs (AMD EPYC), summing to 9.2 min.", "Our DFT code, r²SCAN DFPT permittivity and Born charges with their ground state (12 atoms, 75 k-points): 43 s on 16 vCPUs (AMD EPYC).", "phonopy, phonon spectrum and thermal properties from given force constants (12 atoms): 15 s on 4 vCPUs (Intel Xeon).", "phonopy, phonon density of states from given force constants (12 atoms): 7 s on 4 vCPUs (Intel Xeon).", "phonopy, phonon dispersion from given force constants (12 atoms): 1 s on 4 vCPUs (Intel Xeon).", "Together these used 2.9 vCPU-hours."]}}